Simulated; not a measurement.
{"formula": "Zn7Sb2O12", "space_group": "C2/c", "property": "Mössbauer parameters", "of": {"nucleus": "121Sb"}, "method": {"name": "r²SCAN", "program": "dft", "known_error": "In our tests its isomer shifts missed 16 measured ones by 0.5 mm/s on average, and its quadrupole couplings missed 83 measured ones of various elements, three of them Sb's, by 10% in the median."}, "notes": ["The parameters are for atoms at rest. Velocities are for the γ ray of 37.13 keV. The coupling is eQVzz, for the ground level's tabulated quadrupole moment Q of −543 mb (Stone, IAEA, INDC(NDS)-0833, 2021).", "The isomer shift is against InSb, from the density at the nucleus by a straight line that is fitted to the measured shifts of 16 sites. In our tests that line put InSb itself at +0.47 mm/s, and not at zero. How well it ranks similar crystals hasn't been tested.", "Spin–orbit coupling is left out, which can move the gradients at and beside Sb. In our tests it moved some heavy elements' by next to nothing, and Bi's in Bi₂Se₃ by over half.", "The remaining notes are on the crystal's structure and ground state.", "The gap of an oxide of Zn, Cd, In or tetravalent Sn in r²SCAN is often half the real one."], "structure": {"cell": {"a": 8.597, "b": 8.646, "c": 13.388, "beta": 106.89}, "sites": [["Zn", "4a", 0, 0, 0], ["Zn", "4c", 0.25, 0.25, 0], ["Zn", "4e", 0, 0.8556, 0.25], ["Zn", "8f", 0.0758, 0.2365, 0.1612], ["Zn", "8f", 0.155, 0.3562, 0.5769], ["Sb", "8f", 0.1717, 0.4934, 0.3355], ["O", "8f", 0.0183, 0.2301, 0.006], ["O", "8f", 0.073, 0.4946, 0.1754], ["O", "8f", 0.1027, -0.0031, 0.1714], ["O", "8f", 0.1586, 0.265, 0.3273], ["O", "8f", 0.1747, 0.2783, 0.8352], ["O", "8f", 0.2404, 0.4971, 0.4889]], "relaxed_in": "r²SCAN", "starting_structure": "a calculated one from the Materials Project"}, "values": {"sites": {"Sb": {"isomer_shift_mm_per_s": 7.48, "quadrupole_coupling_mm_per_s": 2.6, "Vzz_1e21_V_per_m2": -5.93, "asymmetry": 0.28, "Vzz_axis": "along b (towards a neighbouring O)"}}}, "ground_state": {"method": "r²SCAN", "program": "dft", "energy_above_hull_meV_per_atom": 17, "magnetic_order": "none"}, "notes_on_the_results": {"notes": ["By Löwdin's projections, Sb's valence shell holds 1.02 s and 1.83 p electrons, of which the p orbital along the axis of Vzz holds 0.61 electrons, and the two across it 0.61 each on average. These counts move charge from anions to cations, so they compare only between sites with like neighbours, and to about 0.03 electron. In our tests an imbalance of under 0.2 electron followed the gradient poorly. In a few test crystals an s electron was worth about −19 mm/s of shift, and a p electron +1.", "The remaining notes are on the crystal's structure and ground state.", "The crystal lies 17 meV per atom above another structure of this formula, in space group Cmme."]}, "run_times": {"this_property": ["r²SCAN single point with electric field gradients (42 atoms, 96 k-points): 22 s on 16 vCPUs (AMD EPYC).", "r²SCAN single point (42 atoms, 96 k-points): 31 s on 16 vCPUs (AMD EPYC).", "Together these used 14 vCPU-minutes."]}}